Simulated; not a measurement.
{"material": "amorphous SiO₂/largely crystalline HfO₂ with an oxide layer of 75% Gd and 25% Ge", "family": "dipole layers between amorphous silica and largely crystalline hafnia", "design": {"dopant": "Ge", "codopant": "Gd", "share": 75}, "added_cations_1e14_per_cm2": {"Gd": 5.44, "Ge": 1.81}, "method": "Learned potentials made this structure. NEP89 quenched the two films, and PET-MAD relaxed them, and then, with every mass set to 25 u, melted the middle of the stack at 5000 K, held it at 3200 K for 4.5 ps, cooled it to 1400 K in 9 ps and then to 100 K, and relaxed it. r²SCAN in VASP at 420 eV (PAW, Γ point, dipole correction) then relaxed it for up to 12 steps, towards 0.12 eV/Å. Atoms tagged 0 stayed where the potentials put them, and those tagged 2 moved as one body. A threshold shift is the vacuum step of a blank, which is the same stack with a layer of HfO₂, less this stack's. The learned potential is poor for open 4f shells, so it melted Y in place of Gd, and only the DFT relaxation tells the two apart. There Gd is trivalent, with its 4f electrons held in the core, so their levels are left out of the gap. Our DFT code has no PAW file of Eu, Gd or Yb with 4f in the core, so VASP calculated these cells. The undoped ones are our DFT code's.", "check_against_measurements": "This method missed its check: for six elements, differences between mean shifts were 0.32 V off, where 0.25 was allowed and predicting no change gives 0.44. That supports a large change's direction, and not its size. The other quantities are unchecked. Measured with Gd alone, in other stacks: about −0.35 V from a cap of unknown dose, though +0.11 V without the gate's silicon overlayer (Caraveo-Frescas et al., Applied Physics Letters, 2012). No measured shift was compared for Ge.", "limits": "There is no silicon channel, gate metal or fixed charge, and the layer was put at the interface by hand. The potentials have no explicit long-range electrostatics. PET-MAD's energies favour large dipoles more than r²SCAN's do, so it probably exaggerates differences between layers. The slab's free faces can set its gap. The melt's height is fixed by an assumed volume for each oxide, which the added thickness mostly repeats.", "note": "This is one small glass. Its step scatters from glass to glass by 0.6 to 1.2 V, depending on the layer, so only the mean of many is a prediction. A state's shares are of its weight inside VASP's PAW spheres, and another division would give other shares.", "zero_of_the_shifts": "The blank only adds HfO₂ to HfO₂, which should shift nothing, yet its vacuum step lies 0.26 ± 0.05 V from that of the stack with no layer, for an unknown cause. So the zero of these shifts is unsure by about that much, and those from the blank were mostly more negative than the measured ones.", "threshold_shift_of_all_cells_V": {"mean": -0.382, "standard_error": 0.074, "cells": 127, "mean_from_the_stack_with_no_layer": -0.122}, "r2SCAN": {"vacuum_step_hafnia_less_silica_eV": -0.829, "slab_gap_eV": 3.744, "highest_filled_state_shares": {"O": 0.9, "Si": 0.0, "Hf": 0.03, "Gd": 0.07, "Ge": 0.0}, "lowest_empty_state_shares": {"O": 0.29, "Si": 0.01, "Hf": 0.38, "Gd": 0.09, "Ge": 0.22}, "threshold_shift_V": -1.17, "largest_force_left_eV_per_angstrom": 0.387, "dopants": {"Gd": {"effective_coordination_number": 5.33, "oxygen_bond_angstrom": 2.302, "share_of_its_oxygens_on_Si": 0.52, "share_of_its_oxygens_on_Hf": 0.48}, "Ge": {"effective_coordination_number": 4.4, "oxygen_bond_angstrom": 1.799, "share_of_its_oxygens_on_Si": 0.44, "share_of_its_oxygens_on_Hf": 0.44}}, "Si_O_Si_bridges": 40, "oxygens_on_one_Si": 16, "O_O_bonds": 0}, "HSE06_on_that_structure": {"slab_gap_eV": 4.846}, "structure_from_the_learned_potentials": {"cell_angstrom": [10.5, 10.5, 29.0], "elements": "O O O O Si O O Si O O O Si O O Si O O Si O O O O O O O O O O Si O Si O Si O O Si O Si O O O O Si O Si O O Si O O Si Si Si O O Si O O O O O Si Si O Si Si O Si Si Si O O O O O O O O O O O Hf Hf O Hf Hf O O O O O O O O O O O O O Hf O Hf O Hf O O O Hf O O O O Hf O O O O O Hf O Hf O Hf Hf Hf Hf Hf Hf Hf Hf O O O Hf Hf O O Hf O O O Hf O Hf Gd O Ge O O O Gd Gd O O O O Ge Gd Gd O O O O O Gd", "tags": "101111010100111100110011010010011000100010010101010101110000000101001001112111112221212111222121222222121211122211112212112111112122122222221112111111111111111111111", "positions_angstrom": [[1.698, 2.03, 9.668], [8.316, 8.392, 5.333], [6.456, 6.614, 13.65], [3.898, 0.492, 10.484], [3.243, 2.111, 10.24], [6.769, 4.64, 17.601], [6.318, 6.711, 5.154], [7.172, 3.197, 16.928], [1.421, 1.264, 5.408], [6.61, 0.672, 10.139], [6.534, 1.057, 5.833], [5.37, 5.598, 5.846], [3.641, 7.369, 9.35], [7.389, 4.696, 11.89], [0.193, 10.013, 11.052], [9.817, 1.262, 17.93], [9.181, 1.003, 5.474], [1.27, 0.757, 8.705], [7.556, 10.161, 12.512], [7.905, 2.116, 12.023], [0.269, 9.429, 5.609], [5.67, 9.144, 5.641], [1.054, 0.071, 12.257], [3.998, 5.092, 9.647], [2.613, 5.385, 7.449], [8.096, 7.218, 11.922], [7.86, 4.992, 8.01], [8.038, 2.604, 7.191], [6.804, 6.172, 12.173], [3.978, 0.631, 5.609], [2.709, 4.539, 6.065], [9.352, 6.308, 9.814], [4.076, 6.399, 10.668], [3.137, 3.019, 6.362], [5.168, 0.045, 7.906], [8.206, 8.943, 8.233], [1.029, 9.987, 9.643], [0.126, 0.5, 5.992], [1.202, 4.577, 5.472], [2.591, 0.856, 7.778], [3.106, 2.692, 11.724], [9.595, 8.329, 7.654], [6.825, 8.054, 5.915], [5.624, 6.562, 11.123], [2.78, 1.459, 6.277], [4.552, 2.358, 9.236], [8.992, 4.563, 5.671], [9.021, 7.625, 10.657], [10.44, 6.802, 5.68], [3.455, 3.939, 16.535], [10.389, 5.257, 6.153], [2.891, 6.885, 13.62], [3.793, 6.082, 8.29], [9.344, 0.402, 10.68], [9.242, 3.724, 9.935], [7.842, 0.637, 11.255], [3.939, 5.173, 5.177], [8.042, 10.459, 7.668], [7.034, 8.044, 7.544], [0.086, 0.824, 7.604], [4.993, 6.322, 7.246], [9.786, 8.22, 6.039], [7.77, 4.099, 6.661], [8.13, 8.69, 9.803], [9.235, 4.966, 8.88], [5.155, 0.807, 9.382], [6.305, 4.276, 6.002], [5.329, 0.082, 6.283], [9.991, 4.214, 16.965], [7.97, 1.132, 6.556], [10.423, 5.112, 7.788], [3.127, 6.494, 12.002], [4.315, 5.448, 18.231], [2.094, 1.771, 19.119], [5.688, 7.058, 23.792], [9.722, 7.047, 20.237], [6.913, 3.493, 20.014], [3.474, 0.213, 16.516], [4.565, 0.113, 20.118], [5.587, 6.647, 16.24], [8.45, 1.807, 22.029], [1.73, 8.804, 23.418], [4.317, 0.055, 22.319], [2.429, 2.333, 14.557], [9.564, 3.557, 22.319], [5.87, 5.1, 19.696], [5.728, 5.301, 21.836], [9.798, 3.604, 20.219], [8.724, 3.385, 16.392], [9.397, 5.559, 17.764], [8.13, 7.053, 23.844], [2.878, 0.054, 23.842], [3.201, 5.305, 22.03], [3.61, 5.581, 14.448], [0.437, 7.056, 23.79], [4.477, 1.986, 18.107], [5.688, 3.554, 23.794], [0.48, 8.803, 21.833], [2.878, 3.554, 23.846], [1.73, 5.304, 23.418], [8.129, 0.054, 23.842], [6.982, 8.803, 23.419], [10.137, 3.856, 12.697], [1.73, 1.802, 23.418], [2.076, 9.165, 19.212], [0.478, 5.305, 21.832], [9.928, 0.039, 20.206], [0.131, 8.734, 19.548], [4.473, 7.111, 20.221], [3.201, 1.806, 22.03], [8.452, 8.804, 22.029], [8.45, 5.305, 22.028], [7.433, 6.707, 17.21], [6.98, 8.658, 17.608], [2.914, 6.954, 16.676], [6.924, 6.806, 19.281], [8.129, 3.556, 23.846], [5.728, 1.796, 21.836], [3.021, 7.121, 18.756], [0.478, 1.796, 21.834], [3.057, 3.622, 18.614], [6.17, 9.484, 14.773], [6.981, 1.803, 23.42], [5.974, 8.694, 19.514], [3.307, 0.157, 18.561], [0.17, 5.36, 19.618], [0.111, 1.873, 19.549], [4.057, 2.036, 15.755], [4.315, 3.556, 22.322], [6.016, 1.761, 19.643], [2.878, 7.054, 23.844], [5.729, 8.802, 21.836], [4.388, 8.766, 18.205], [9.567, 0.055, 22.317], [6.981, 5.304, 23.42], [3.201, 8.804, 22.029], [0.438, 3.556, 23.788], [4.316, 7.056, 22.319], [5.688, 0.056, 23.792], [0.437, 0.055, 23.79], [9.758, 8.951, 17.791], [8.361, 10.453, 17.578], [8.31, 0.184, 15.664], [9.566, 7.055, 22.317], [1.399, 4.211, 13.872], [6.154, 2.753, 15.714], [8.786, 3.645, 11.655], [3.398, 8.343, 14.033], [1.333, 6.595, 14.04], [7.048, 10.445, 19.468], [7.719, 8.332, 13.994], [0.354, 7.01, 16.214], [10.254, 8.444, 11.291], [0.363, 4.805, 15.739], [0.606, 3.693, 18.066], [0.987, 7.028, 18.423], [4.099, 5.63, 16.237], [2.942, 0.868, 12.896], [6.937, 1.015, 14.24], [8.704, 7.229, 15.709], [2.176, 5.206, 19.554], [7.183, 1.891, 17.901], [4.752, 1.169, 14.131], [4.357, 3.57, 20.151], [4.568, 8.762, 15.838]]}, "structure_after_r2SCAN": {"cell_angstrom": [10.5, 10.5, 29.0], "elements": "O O O O Si O O Si O O O Si O O Si O O Si O O O O O O O O O O Si O Si O Si O O Si O Si O O O O Si O Si O O Si O O Si Si Si O O Si O O O O O Si Si O Si Si O Si Si Si O O O O O O O O O O O Hf Hf O Hf Hf O O O O O O O O O O O O O Hf O Hf O Hf O O O Hf O O O O Hf O O O O O Hf O Hf O Hf Hf Hf Hf Hf Hf Hf Hf O O O Hf Hf O O Hf O O O Hf O Hf Gd O Ge O O O Gd Gd O O O O Ge Gd Gd O O O O O Gd", "tags": "101111010100111100110011010010011000100010010101010101110000000101001001112111112221212111222121222222121211122211112212112111112122122222221112111111111111111111111", "positions_angstrom": [[1.662, 2.009, 9.689], [8.316, 8.392, 5.333], [6.391, 6.779, 13.634], [3.851, 0.389, 10.487], [3.172, 2.021, 10.355], [6.87, 4.288, 17.41], [6.318, 6.711, 5.154], [7.196, 2.863, 16.692], [1.421, 1.264, 5.408], [6.573, 0.635, 10.067], [6.534, 1.057, 5.833], [5.37, 5.598, 5.846], [3.674, 7.338, 9.36], [7.395, 4.679, 12.044], [0.143, 10.004, 10.965], [9.789, 0.844, 17.566], [9.181, 1.003, 5.474], [1.27, 0.757, 8.705], [7.668, 10.096, 12.331], [7.856, 2.074, 11.886], [0.269, 9.429, 5.609], [5.67, 9.144, 5.641], [0.926, 0.056, 12.215], [4.091, 5.037, 9.562], [2.613, 5.385, 7.449], [8.125, 7.162, 11.923], [7.86, 4.992, 8.01], [8.038, 2.604, 7.191], [6.805, 6.184, 12.228], [3.978, 0.631, 5.609], [2.709, 4.539, 6.065], [9.353, 6.297, 9.804], [4.147, 6.305, 10.609], [3.137, 3.019, 6.362], [5.168, 0.045, 7.906], [8.206, 8.943, 8.233], [1.068, 9.952, 9.609], [0.126, 0.5, 5.992], [1.202, 4.577, 5.472], [2.591, 0.856, 7.778], [2.944, 2.493, 11.863], [9.595, 8.329, 7.654], [6.825, 8.054, 5.915], [5.663, 6.5, 11.112], [2.78, 1.459, 6.277], [4.475, 2.32, 9.355], [8.992, 4.563, 5.671], [8.992, 7.601, 10.642], [10.44, 6.802, 5.68], [3.399, 3.555, 16.169], [10.389, 5.257, 6.153], [2.859, 6.632, 13.42], [3.793, 6.082, 8.29], [9.344, 0.41, 10.471], [9.194, 3.713, 9.903], [7.855, 0.608, 11.102], [3.939, 5.173, 5.177], [8.042, 10.459, 7.668], [7.034, 8.044, 7.544], [0.086, 0.824, 7.604], [4.993, 6.322, 7.246], [9.786, 8.22, 6.039], [7.77, 4.099, 6.661], [8.084, 8.655, 9.794], [9.235, 4.966, 8.88], [5.101, 0.775, 9.385], [6.305, 4.276, 6.002], [5.329, 0.082, 6.283], [10.053, 3.745, 16.589], [7.97, 1.132, 6.556], [10.423, 5.112, 7.788], [3.094, 6.257, 11.827], [4.28, 4.992, 17.901], [2.075, 1.316, 18.733], [5.613, 6.627, 23.387], [9.67, 6.6, 19.854], [6.831, 3.06, 19.676], [3.575, -0.228, 16.137], [4.506, -0.31, 19.729], [5.64, 6.153, 16.029], [8.375, 1.376, 21.625], [1.655, 8.373, 23.013], [4.242, -0.376, 21.914], [2.407, 1.786, 14.423], [9.489, 3.126, 21.914], [5.831, 4.696, 19.34], [5.654, 4.87, 21.431], [9.767, 3.166, 19.82], [8.722, 2.964, 16.062], [9.468, 5.103, 17.387], [8.055, 6.622, 23.439], [2.803, -0.376, 23.438], [3.126, 4.874, 21.626], [3.678, 5.335, 14.166], [0.362, 6.626, 23.385], [4.442, 1.593, 17.738], [5.613, 3.123, 23.389], [0.405, 8.372, 21.428], [2.803, 3.123, 23.441], [1.655, 4.873, 23.013], [8.054, -0.377, 23.437], [6.907, 8.372, 23.014], [10.161, 3.654, 12.562], [1.656, 1.371, 23.013], [2.013, 8.786, 18.785], [0.404, 4.874, 21.427], [9.869, -0.385, 19.824], [0.098, 8.299, 19.208], [4.423, 6.685, 19.846], [3.126, 1.375, 21.625], [8.377, 8.373, 21.624], [8.375, 4.875, 21.623], [7.47, 6.323, 16.926], [6.886, 8.269, 17.188], [2.909, 6.535, 16.368], [6.874, 6.446, 18.961], [8.054, 3.125, 23.441], [5.653, 1.366, 21.431], [2.988, 6.725, 18.402], [0.403, 1.365, 21.429], [2.986, 3.197, 18.249], [6.134, 9.482, 14.498], [6.906, 1.372, 23.015], [5.91, 8.29, 19.158], [3.278, -0.274, 18.152], [0.145, 4.927, 19.251], [0.105, 1.434, 19.178], [4.092, 1.668, 15.5], [4.24, 3.125, 21.917], [5.94, 1.355, 19.288], [2.803, 6.623, 23.439], [5.654, 8.371, 21.431], [4.343, 8.333, 17.86], [9.492, -0.376, 21.912], [6.906, 4.873, 23.015], [3.126, 8.374, 21.624], [0.363, 3.126, 23.383], [4.241, 6.626, 21.914], [5.613, -0.375, 23.387], [0.362, -0.376, 23.385], [9.629, 8.511, 17.525], [8.331, 10.048, 17.29], [8.396, -0.309, 15.34], [9.492, 6.624, 21.912], [1.626, 3.702, 13.478], [6.122, 2.576, 15.502], [8.741, 3.607, 11.617], [3.35, 8.14, 13.733], [1.329, 6.29, 13.812], [6.982, 10.026, 19.095], [7.919, 8.41, 13.966], [0.381, 6.532, 15.855], [10.224, 8.444, 11.231], [0.428, 4.306, 15.365], [0.648, 3.224, 17.711], [0.969, 6.629, 18.132], [4.116, 5.221, 15.966], [3.019, 0.262, 12.852], [7.036, 0.982, 14.05], [8.719, 6.849, 15.444], [2.138, 4.769, 19.182], [7.156, 1.487, 17.565], [4.862, 1.1, 13.797], [4.306, 3.142, 19.778], [4.757, 8.298, 15.51]]}, "run_times": ["melt and quench of 2 cells with the learned potential PET-MAD, 64 runs (165 atoms): 3,140 to 6,475 s each on 4 vCPUs (AMD EPYC, Intel Xeon).", "r²SCAN relaxation in VASP, 128 runs (165 atoms): 1,196 to 7,557 s each on 16 vCPUs (AMD EPYC, Intel Xeon).", "HSE06 single point in VASP, 4 runs (165 atoms): 1,632 to 2,377 s each on 16 vCPUs (AMD EPYC)."]}